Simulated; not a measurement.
{"formula": "KAlMo2O8", "space_group": "P-3m1", "property": "elastic stiffness", "method": {"name": "r²SCAN, from the stresses under strains of about 1% with the atoms relaxed, at 0 K", "program": "dft", "known_error": "In our tests of r²SCAN on semiconductors and insulators without moments, the bulk modulus was typically 6% from the measured one (167 crystals), and the shear modulus 4%, mostly too high (57)."}, "notes": ["The constants are the independent ones, in Voigt's notation, with x along a and y in the plane of a and b.", "The first three moduli are a polycrystal's, as Hill's means of Reuss's and Voigt's bounds, and they give the sound speeds and the Debye temperature. The hydrostatic bulk modulus is a single crystal's, in the limit of zero pressure. The minimum conductivity is Cahill's estimate of what vibrations alone would carry in the same solid fully disordered, at high temperature, and isn't the crystal's.", "An elastically stable crystal can still have unstable vibrations.", "The remaining notes are on the crystal's structure and ground state.", "In a wide-gap oxide of Ti, V, Nb, Ta, Mo or W, the gap in r²SCAN is typically 0 to 15% below the measured edge of absorption, by our tests."], "caution": "Some of these results are doubtful; see the notes after them.", "values": {"bulk_modulus_GPa": 44.3, "shear_modulus_GPa": 30.8, "young_modulus_GPa": 75.0, "poisson_ratio": 0.22, "elastically_stable": true, "elastic_constants_GPa": {"C11": 139, "C12": 58.4, "C13": 13.9, "C33": 40.2, "C44": 24.2, "C14": 0.8}, "density_g_per_cm3": 3.42, "hydrostatic_bulk_modulus_GPa": 34.0, "bulk_modulus_bounds_GPa": [34.0, 54.5], "shear_modulus_bounds_GPa": [28.4, 33.2], "universal_anisotropy_index": 1.4, "bulk_over_shear_modulus": 1.44, "young_moduli_along_x_y_z_GPa": [113, 113, 38.2], "linear_compressibilities_along_x_y_z_per_TPa": [3.49, 3.49, 22.5], "longitudinal_sound_speed_km_per_s": 5.0, "transverse_sound_speed_km_per_s": 3.0, "mean_sound_speed_km_per_s": 3.32, "debye_temperature_K": 395, "minimum_lattice_thermal_conductivity_W_per_m_K": 0.98}, "measured": ["Measured: density 3.42 g/cm³ (directly measured density)."], "structure": {"cell": {"a": 5.554, "c": 7.024}, "sites": [["K", "1a", 0, 0, 0], ["Al", "1b", 0, 0, 0.5], ["Mo", "2d", "1/3", "2/3", 0.2618], ["O", "2d", "1/3", "2/3", 0.0166], ["O", "6i", 0.158, 0.842, 0.341]], "relaxed_in": "r²SCAN", "starting_structure": "a calculated one from the Materials Project"}, "ground_state": {"method": "r²SCAN", "program": "dft", "energy_above_hull_meV_per_atom": 0, "magnetic_order": "none"}, "notes_on_the_results": {"notes": ["The crystal is so anisotropic that its polycrystal's bulk modulus, and what follows from that, is only a rough guide."]}, "run_times": {"this_property": ["r²SCAN relaxation in a fixed cell for the elastic constants, 4 runs (12 atoms, 108 k-points): from 13 s to 24 s (both of those: 6 steps) on 16 vCPUs (AMD EPYC), summing to 68 s.", "r²SCAN relaxation in a fixed cell for the elastic constants (12 atoms, 108 k-points, 2 steps): 11 s on 4 vCPUs (AMD EPYC).", "Together these used 19 vCPU-minutes."]}}